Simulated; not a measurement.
{"formula": "Cu3Mo2O8(OH)2", "space_group": "P-1", "property": "band gap and magnetic moments under pressure", "method": {"name": "r²SCAN, from cells of slightly less and more volume with the shape and atoms relaxed, at 0 K", "program": "dft", "known_error": "In our tests of r²SCAN on nine mostly stiff crystals without moments, the gap's dE/d ln V was on average 1.0 eV from the measured one and its dE/dP 7 meV per GPa, though a soft crystal's error per GPa can be many times that, and those tests say nothing of a magnet's slopes."}, "notes": ["The remaining notes are on the crystal's structure and ground state.", "r²SCAN can choose the wrong magnetic order, or give one to a crystal that really has none."], "caution": "The crystal's structure or ground state is in some doubt; see the notes after the results.", "structure": {"cell": {"a": 5.385, "b": 5.59, "c": 7.547, "alpha": 103.6, "beta": 106.34, "gamma": 97.33}, "sites": [["Cu", "1a", 0, 0, 0], ["Cu", "2i", 0.2216, 0.5862, 0.1925], ["Mo", "2i", 0.3203, 0.7789, 0.6922], ["O", "2i", 0.0371, 0.7924, 0.7708], ["O", "2i", 0.1079, 0.3196, 0.9413], ["O", "2i", 0.2248, 0.7619, 0.4457], ["O", "2i", 0.4354, 0.9516, 0.1723], ["O", "2i", 0.4423, 0.5068, 0.7299], ["H", "2i", 0.2308, 0.3168, 0.868]], "relaxed_in": "r²SCAN", "starting_structure": "a measured one from the Crystallography Open Database"}, "values": {"gap_slope_with_pressure_meV_per_GPa": -28.5, "gap_slope_with_log_volume_eV": 1.04, "least_direct_gap_slope_with_log_volume_eV": 1.04, "log_moment_slope_with_log_volume": -0.02, "hydrostatic_bulk_modulus_GPa": 36.5}, "ground_state": {"method": "r²SCAN", "program": "dft", "energy_above_hull_meV_per_atom": 0, "band_gap_eV": 1.28, "magnetic_order": "antiferromagnetic"}, "notes_on_the_results": {"notes": ["With 2% less and more volume (steps of 0.02 in ln V), and the shape and atoms relaxed, in the same magnetic order, the pressure changes by +0.75 and −0.71 GPa, which is a bulk modulus of 36.5 GPa. Each 1% of volume changes a by 0.53%, b by 0.37% and c by 0.04%, and the angles too.", "The r²SCAN gap changes by −24 meV when squeezed and by +18 meV when stretched, so dE/d ln V is 1.04 eV and dE/dP is −28.5 meV per GPa.", "The gap stays direct, so the least direct gap has nearly the same slope.", "The integral of the spin density's size, which is 0.17 μB per atom, changes by +0.04% when squeezed and by −0.04% when stretched, so d ln m/d ln V is −0.02.", "The remaining notes are on the crystal's structure and ground state.", "Without a U, the gap in r²SCAN of a compound with moments on an open d shell can be several times too narrow."]}, "run_times": {"this_property": ["r²SCAN relaxation in a fixed cell, 11 runs (34 atoms, 112 k-points, spin-polarised): from 60 s (3 steps) to 2.1 min (7 steps) on 16 vCPUs (AMD EPYC), summing to 18 min.", "r²SCAN single point with band energies, 3 runs (34 atoms, 112 k-points, bands at 67 k-points, spin-polarised): 56 to 64 s each on 16 vCPUs (AMD EPYC), summing to 3.0 min.", "Together these used 5.5 vCPU-hours."]}}